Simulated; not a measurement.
{"formula": "CaCu3Fe4O12", "space_group": "Im-3", "property": "magnetocrystalline anisotropy and orbital moments", "method": {"name": "r²SCAN with spin–orbit coupling, by second variation with a local stand-in for r²SCAN's exchange–correlation kernel in the spins' response", "program": "dft", "known_error": "On 20 ferromagnetic metals in our tests, given their measured structures and orders, it had the measured easy direction for 15 and the anisotropy constant within a factor of two for 10, but another order can reverse its sign."}, "notes": ["These values belong to the calculated collinear order, which may well not be the real one, and another order would have others.", "The finest k-mesh has 1,728 points, with 115 empty bands and a smearing of 0.1 eV.", "In the calculated order, spins are opposed in half of the Fe–Fe pairs at 3.67 Å and in half at 5.19 Å. The real crystal's pattern can be another.", "The remaining notes are on the crystal's structure and ground state.", "r²SCAN+U can choose the wrong magnetic order, or give one to a crystal that really has none."], "caution": "The crystal's structure or ground state is in some doubt; see the notes after the results.", "values": {"anisotropy_constant_MJ_per_m3": null}, "structure": {"cell": {"a": 7.346}, "sites": [["Ca", "2a", 0, 0, 0], ["Cu", "6b", 0, 0.5, 0.5], ["Fe", "8c", 0.25, 0.25, 0.25], ["O", "24g", 0, 0.1695, 0.3121]], "relaxed_in": "r²SCAN+U (U = 3 eV on Cu and 2.5 eV on Fe)", "starting_structure": "a calculated one from the Materials Project"}, "ground_state": {"method": "r²SCAN+U", "program": "dft", "energy_above_hull_meV_per_atom": 50, "magnetic_order": "ferrimagnetic"}, "notes_on_the_results": {"notes": ["None of the figures below is given as a value, since it is an oxide or a halide that comes out as a metal, which is often false and then spoils the anisotropy.", "Spin–orbit coupling is added to the collinear state by second variation. In r²SCAN the spin moments within atomic spheres are Fe 3.53 and −3.68; O 0.13 and 0.02 μB. This calculation leaves out the U, so its moments and gap differ from the ground state's. The net spin moment gives μ₀M = 0.50 T.", "The spins come out lying in the plane at right angles to [111]. Along [111] they cost 0.0341 meV per magnetic atom more, so K = −0.110 MJ/m³, to within about 0.001 from the k-points and their smearing. The order has less symmetry than the crystal, and these directions are for one of its domains.", "Orbital moments within atomic spheres, in second variation, with the spins along [111] and then along [2 −1 −1], and positive where parallel to the atom's spin: Fe 0.014 and 0.012 μB.", "The remaining notes are on the crystal's structure and ground state.", "In its magnetic order, a distortion strains the crystal by up to 0.3% and shifts atoms by up to 0.02 Å, which is averaged out in the structure that is given.", "The crystal comes out as a metal with its U, which suits insulators: a U favours moments, and an order of charges or orbitals that would open a gap can be missed."]}, "run_times": {"this_property": ["r²SCAN single point with force-theorem magnetic anisotropy, 2 runs (20 atoms, 6×6×6 k-mesh, spin-polarised): 60 s and 2.7 min (12×12×12 k-mesh for the non-self-consistent bands) on 16 vCPUs (AMD EPYC).", "pymatgen, Ewald sums of magnetic dipoles: 1 s on 4 vCPUs (AMD EPYC).", "Together these used 60 vCPU-minutes."]}}